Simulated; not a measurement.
{"material": "amorphous SiO₂/largely crystalline HfO₂ with an oxide layer of 50% Ca and 50% Ce, at 10.9×10¹⁴ cations/cm²", "family": "thinner and thicker dipole layers between amorphous silica and largely crystalline hafnia", "design": {"dopant": "Ca", "codopant": "Ce", "share": 50, "cations": 12}, "added_cations_1e14_per_cm2": {"Ca": 5.44, "Ce": 5.44}, "method": "Learned potentials made this structure. NEP89 quenched the two films, and PET-MAD relaxed them, and then, with every mass set to 25 u, melted the middle of the stack at 5000 K, held it at 3200 K for 4.5 ps, cooled it to 1400 K in 9 ps and then to 100 K, and relaxed it. r²SCAN at 500 eV (PAW, Γ point, dipole correction) then relaxed it for up to 12 steps, towards 0.12 eV/Å. Atoms tagged 0 stayed where the potentials put them, and those tagged 2 moved as one body. The undoped stacks' and crystalline oxides' values were calculated beforehand in the DFT code, with the same PAW files. A threshold shift is the vacuum step of a blank, which is the same stack with a layer of HfO₂, less this stack's. The blank's layer has as many cations as this one. What HSE06 adds to the blank is taken from a blank with eight. No cell was tested for whether bonds still join the silica to the hafnia.", "check_against_measurements": "At this dose the method failed its check. With La, Al and Y, mean shifts from the blank were 0.37 V off, where predicting no shift gives 0.29, though the three came out in the measured order. From the stack with no layer, which wasn't the check's zero, they were 0.20 V off. The measured values were interpolated or scaled from other doses, and the other elements and quantities are unchecked at this one. No measured shift was compared for Ca. No measured shift was compared for Ce.", "limits": "There is no silicon channel, gate metal or fixed charge, and the layer was put at the interface by hand. The potentials have no explicit long-range electrostatics. PET-MAD's energies favour large dipoles more than r²SCAN's do, so it probably exaggerates differences between layers. The slab's free faces can set its gap. The melt's height is fixed by an assumed volume for each oxide, which the added thickness mostly repeats.", "note": "This is one small glass. Its step scatters from glass to glass by 0.6 to 1.2 V, depending on the layer, so only the mean of many is a prediction. A state's shares are as the DFT code divides it among the atoms, and another division would give other shares.", "zero_of_the_shifts": "The blank only adds HfO₂ to HfO₂, which should shift nothing, yet its vacuum step lies 0.41 ± 0.05 V from that of the stack with no layer, for an unknown cause. So the zero of these shifts is unsure by about that much, and those from the blank were mostly more negative than the measured ones.", "threshold_shift_of_all_cells_V": {"mean": -0.842, "standard_error": 0.06, "cells": 122, "mean_from_the_stack_with_no_layer": -0.416}, "r2SCAN": {"vacuum_step_hafnia_less_silica_eV": -1.017, "slab_gap_eV": 0.864, "highest_filled_state_shares": {"O": 0.95, "Si": 0.04, "Hf": 0.0, "Ce": 0.0, "Ca": 0.01}, "lowest_empty_state_shares": {"O": 0.04, "Si": 0.0, "Hf": 0.0, "Ce": 0.95, "Ca": 0.0}, "threshold_shift_V": -1.008, "largest_force_left_eV_per_angstrom": 0.098, "dopants": {"Ca": {"effective_coordination_number": 5.06, "oxygen_bond_angstrom": 2.377, "share_of_its_oxygens_on_Si": 0.68, "share_of_its_oxygens_on_Hf": 0.39}, "Ce": {"effective_coordination_number": 5.7, "oxygen_bond_angstrom": 2.277, "share_of_its_oxygens_on_Si": 0.36, "share_of_its_oxygens_on_Hf": 0.64}}, "Si_O_Si_bridges": 38, "oxygens_on_one_Si": 20, "O_O_bonds": 0}, "structure_from_the_learned_potentials": {"cell_angstrom": [10.5, 10.5, 30.0], "elements": "O Si Si Si O O O Si O O O O O O O Si O O Si Si O O Si O O Si O O Si O Si O Si O Si O O O Si O O O O O Si Si O O O Si O O O O Si O O Si O O O O O Si O Si O Si Si Si O O O O O Hf O Hf O O Hf Hf Hf Hf Hf O O O Hf O O O O Hf O Hf O O O O O O O O O O O O O Hf O Hf Hf O Hf Hf O O O O Hf Hf O O O Hf O O Hf O Hf Hf Hf O O O Hf O O O O Hf O O O O Ce O O O Ce O O Ce O Ca O O Ca O Ce O O O Ca Ce O O O O Ca Ce Ca Ca", "tags": "111010100110101011000100100011101000011111101111011010101000010100111010111121111111212121222221221212221222122122211111211122211122221122122121111111111111111111111111111111", "positions_angstrom": [[1.568, 5.077, 12.583], [6.014, 9.476, 10.098], [4.907, 8.243, 16.577], [6.634, 8.382, 7.313], [7.398, 4.083, 11.338], [3.826, 2.789, 8.628], [9.252, 0.282, 11.541], [9.465, 2.589, 8.081], [0.504, 2.255, 7.617], [4.778, 8.471, 10.344], [0.683, 6.43, 10.482], [0.215, 10.23, 7.574], [3.252, 6.469, 11.03], [9.564, 5.928, 5.893], [5.387, 0.48, 10.192], [0.152, 10.073, 5.939], [0.371, 6.582, 14.561], [4.875, 7.429, 12.837], [8.408, 1.641, 5.644], [4.251, 2.934, 7.088], [5.741, 6.997, 7.315], [3.945, 10.227, 12.342], [5.97, 5.375, 7.236], [7.142, 5.053, 6.172], [5.971, 6.251, 10.854], [5.689, 0.572, 5.906], [8.088, 7.968, 6.77], [10.138, 7.206, 8.204], [4.56, 0.949, 11.52], [8.584, 6.26, 10.196], [6.364, 4.742, 10.331], [8.391, 1.663, 7.279], [3.594, 3.312, 10.114], [6.766, 9.087, 8.755], [2.854, 0.858, 5.952], [1.548, 0.157, 5.279], [4.211, 0.313, 5.236], [0.99, 0.872, 9.833], [9.832, 7.092, 9.77], [2.822, 6.061, 14.746], [4.904, 4.02, 10.644], [8.911, 8.249, 12.797], [2.246, 4.204, 10.272], [4.683, 4.481, 6.789], [8.779, 9.183, 11.52], [1.433, 5.386, 14.218], [5.041, 1.947, 17.458], [9.322, 2.242, 9.657], [3.076, 2.492, 6.026], [7.756, 5.125, 15.496], [0.07, 2.289, 12.064], [6.43, 4.784, 8.671], [9.654, 8.648, 10.272], [9.149, 4.119, 7.684], [4.696, 7.14, 11.255], [2.651, 0.53, 7.562], [5.166, 9.605, 17.419], [9.586, 7.378, 6.67], [9.504, 0.503, 5.245], [8.792, 3.213, 5.245], [6.974, 1.133, 5.055], [3.39, 2.037, 11.149], [6.045, 9.573, 6.4], [5.225, 2.045, 14.166], [5.433, 1.809, 6.942], [8.686, 4.574, 6.19], [3.489, 8.638, 15.814], [10.207, 1.42, 10.758], [1.907, 5.601, 11.058], [1.196, 0.878, 8.196], [7.101, 9.33, 11.316], [10.424, 8.464, 5.773], [1.462, 2.876, 21.251], [1.532, 6.71, 17.436], [1.478, 5.354, 20.956], [10.072, 0.186, 16.876], [10.198, 1.436, 23.13], [3.239, 4.262, 20.84], [9.843, 1.313, 15.1], [8.437, 2.843, 21.262], [5.0, 1.501, 19.625], [10.181, 4.262, 20.781], [10.172, 9.36, 20.773], [6.777, 9.406, 20.793], [6.698, 5.215, 24.518], [3.36, 5.506, 19.167], [4.949, 9.167, 24.883], [4.16, 3.236, 14.108], [4.949, 7.799, 23.412], [3.183, 8.081, 19.355], [3.193, 3.965, 22.932], [6.697, 6.683, 23.124], [10.201, 3.965, 22.935], [10.197, 5.214, 24.521], [3.195, 1.436, 23.127], [8.424, 1.603, 19.549], [4.945, 3.918, 24.883], [1.45, 9.164, 24.884], [4.952, 8.078, 21.278], [10.196, 6.684, 23.128], [6.678, 8.018, 19.305], [1.45, 3.917, 24.895], [1.447, 1.107, 24.945], [8.447, 1.11, 24.944], [3.437, 2.968, 19.255], [8.444, 6.362, 24.942], [6.704, 3.963, 22.935], [4.948, 1.108, 24.937], [4.954, 2.795, 21.293], [4.948, 2.549, 23.411], [6.705, 9.212, 22.929], [1.743, 7.605, 15.815], [1.447, 7.799, 23.41], [1.446, 6.36, 24.942], [8.448, 7.801, 23.41], [1.49, 6.784, 19.457], [8.486, 0.116, 20.976], [4.719, 0.666, 14.916], [8.393, 5.347, 20.788], [1.424, 8.045, 21.255], [10.198, 10.461, 24.515], [3.193, 9.453, 20.813], [4.994, 0.042, 21.034], [4.97, 5.397, 21.124], [3.199, 6.685, 23.128], [6.7, 10.464, 24.514], [10.2, 9.213, 22.928], [10.084, 0.226, 19.014], [6.679, 4.249, 20.845], [8.479, 8.104, 21.243], [1.447, 2.552, 23.419], [8.45, 2.553, 23.417], [3.197, 10.46, 24.514], [8.453, 3.919, 24.894], [10.093, 2.91, 19.252], [10.294, 8.059, 19.215], [3.196, 5.213, 24.519], [6.701, 1.435, 23.124], [1.416, 0.038, 20.953], [4.949, 6.361, 24.945], [8.451, 9.167, 24.885], [4.904, 6.886, 19.58], [3.197, 9.212, 22.927], [6.666, 2.312, 14.854], [8.39, 9.531, 16.759], [7.406, 6.09, 14.243], [6.77, 0.448, 16.664], [1.136, 3.943, 14.839], [6.644, 2.899, 19.329], [7.445, 10.39, 14.193], [5.032, 4.17, 17.68], [10.296, 5.492, 19.102], [8.514, 5.934, 16.703], [5.643, 9.406, 13.562], [1.234, 1.446, 17.204], [10.223, 3.466, 16.577], [4.838, 6.866, 17.388], [6.047, 8.256, 15.403], [5.015, 5.54, 14.182], [6.357, 5.393, 19.014], [8.495, 6.72, 18.975], [6.254, 4.643, 16.026], [5.649, 1.576, 12.602], [6.745, 0.368, 19.164], [1.983, 2.689, 13.156], [1.468, 1.603, 19.413], [8.51, 1.646, 17.413], [0.586, 9.223, 15.966], [3.297, 0.338, 19.157], [8.714, 3.923, 14.926], [3.314, 0.362, 16.743], [8.519, 1.882, 13.694], [8.709, 7.985, 15.031], [8.553, 5.768, 12.297]]}, "structure_after_r2SCAN": {"cell_angstrom": [10.5, 10.5, 30.0], "elements": "O Si Si Si O O O Si O O O O O O O Si O O Si Si O O Si O O Si O O Si O Si O Si O Si O O O Si O O O O O Si Si O O O Si O O O O Si O O Si O O O O O Si O Si O Si Si Si O O O O O Hf O Hf O O Hf Hf Hf Hf Hf O O O Hf O O O O Hf O Hf O O O O O O O O O O O O O Hf O Hf Hf O Hf Hf O O O O Hf Hf O O O Hf O O Hf O Hf Hf Hf O O O Hf O O O O Hf O O O O Ce O O O Ce O O Ce O Ca O O Ca O Ce O O O Ca Ce O O O O Ca Ce Ca Ca", "tags": "111010100110101011000100100011101000011111101111011010101000010100111010111121111111212121222221221212221222122122211111211122211122221122122121111111111111111111111111111111", "positions_angstrom": [[1.634, 5.109, 12.525], [5.992, 9.598, 10.037], [5.125, 8.478, 16.408], [6.634, 8.382, 7.313], [7.362, 4.273, 11.409], [3.826, 2.789, 8.628], [9.296, 0.381, 11.523], [9.465, 2.589, 8.081], [0.504, 2.255, 7.617], [4.728, 8.636, 10.3], [0.572, 6.483, 10.554], [0.215, 10.23, 7.574], [3.169, 6.683, 11.032], [9.564, 5.928, 5.893], [5.358, 0.601, 10.09], [0.152, 10.073, 5.939], [0.539, 6.74, 14.436], [4.942, 7.609, 12.762], [8.408, 1.641, 5.644], [4.251, 2.934, 7.088], [5.741, 6.997, 7.315], [3.973, 10.371, 12.302], [5.97, 5.375, 7.236], [7.142, 5.053, 6.172], [5.852, 6.369, 10.722], [5.689, 0.572, 5.906], [8.088, 7.968, 6.77], [10.138, 7.206, 8.204], [4.546, 1.08, 11.425], [8.488, 6.407, 10.172], [6.343, 4.856, 10.328], [8.391, 1.663, 7.279], [3.584, 3.421, 10.071], [6.766, 9.087, 8.755], [2.854, 0.858, 5.952], [1.548, 0.157, 5.279], [4.211, 0.313, 5.236], [1.016, 0.891, 9.831], [9.775, 7.182, 9.754], [3.004, 6.234, 14.568], [4.894, 4.098, 10.642], [8.916, 8.371, 12.717], [2.274, 4.382, 10.142], [4.683, 4.481, 6.789], [8.77, 9.308, 11.451], [1.598, 5.53, 14.14], [5.272, 2.199, 17.289], [9.332, 2.284, 9.663], [3.076, 2.492, 6.026], [7.894, 5.344, 15.357], [0.134, 2.396, 12.007], [6.43, 4.784, 8.671], [9.625, 8.759, 10.195], [9.149, 4.119, 7.684], [4.648, 7.302, 11.2], [2.651, 0.53, 7.562], [5.364, 9.833, 17.266], [9.586, 7.378, 6.67], [9.504, 0.503, 5.245], [8.792, 3.213, 5.245], [6.974, 1.133, 5.055], [3.346, 2.158, 11.118], [6.045, 9.573, 6.4], [5.331, 2.232, 13.993], [5.433, 1.809, 6.942], [8.686, 4.574, 6.19], [3.73, 8.852, 15.592], [10.262, 1.484, 10.734], [1.894, 5.711, 11.015], [1.196, 0.878, 8.196], [7.095, 9.504, 11.258], [10.424, 8.464, 5.773], [1.702, 3.194, 21.045], [1.8, 7.044, 17.242], [1.721, 5.673, 20.764], [10.295, 0.416, 16.688], [10.446, 1.758, 22.942], [3.464, 4.566, 20.668], [10.036, 1.53, 14.942], [8.688, 3.154, 21.064], [5.239, 1.79, 19.468], [10.426, 4.564, 20.586], [10.41, 9.668, 20.59], [7.013, 9.704, 20.618], [6.946, 5.537, 24.33], [3.61, 5.783, 18.967], [5.197, 9.489, 24.695], [4.23, 3.388, 13.953], [5.197, 8.121, 23.225], [3.43, 8.374, 19.179], [3.441, 4.287, 22.745], [6.945, 7.005, 22.936], [10.449, 4.286, 22.748], [10.445, 5.536, 24.333], [3.443, 1.758, 22.939], [8.66, 1.889, 19.376], [5.192, 4.24, 24.695], [1.698, 9.486, 24.696], [5.199, 8.392, 21.088], [10.444, 7.006, 22.94], [6.914, 8.301, 19.131], [1.697, 4.239, 24.707], [1.694, 1.428, 24.757], [8.695, 1.432, 24.756], [3.689, 3.267, 19.066], [8.692, 6.684, 24.754], [6.952, 4.284, 22.747], [5.196, 1.43, 24.749], [5.196, 3.108, 21.104], [5.196, 2.871, 23.224], [6.953, 9.534, 22.742], [1.95, 7.846, 15.578], [1.695, 8.12, 23.222], [1.694, 6.682, 24.754], [8.696, 8.123, 23.222], [1.719, 7.102, 19.261], [8.718, 0.427, 20.814], [4.886, 0.866, 14.791], [8.627, 5.65, 20.58], [1.668, 8.362, 21.057], [10.445, 10.783, 24.328], [3.428, 9.757, 20.636], [5.237, 0.354, 20.875], [5.202, 5.702, 20.938], [3.447, 7.006, 22.94], [6.948, 10.786, 24.326], [10.448, 9.535, 22.741], [10.301, 0.519, 18.844], [6.914, 4.542, 20.664], [8.725, 8.406, 21.037], [1.695, 2.873, 23.231], [8.697, 2.875, 23.229], [3.444, 10.782, 24.326], [8.7, 4.24, 24.706], [10.321, 3.214, 19.041], [10.538, 8.37, 19.021], [3.444, 5.535, 24.331], [6.949, 1.757, 22.937], [1.647, 0.354, 20.768], [5.197, 6.683, 24.757], [8.699, 9.489, 24.698], [5.143, 7.191, 19.409], [3.445, 9.534, 22.74], [6.773, 2.59, 14.624], [8.586, 9.788, 16.622], [7.508, 6.284, 14.104], [6.966, 0.708, 16.534], [1.329, 4.124, 14.85], [6.875, 3.185, 19.14], [7.587, 10.675, 14.054], [5.201, 4.468, 17.572], [10.542, 5.793, 18.905], [8.65, 6.179, 16.542], [5.732, 9.593, 13.465], [1.467, 1.639, 17.015], [10.337, 3.687, 16.492], [5.067, 7.11, 17.221], [6.303, 8.516, 15.269], [5.175, 5.612, 13.933], [6.57, 5.662, 18.83], [8.729, 7.022, 18.807], [6.394, 4.848, 15.885], [5.685, 1.716, 12.44], [6.977, 0.645, 18.993], [2.02, 2.746, 13.212], [1.692, 1.891, 19.225], [8.732, 1.914, 17.231], [0.756, 9.432, 15.752], [3.537, 0.631, 18.999], [8.862, 4.15, 14.788], [3.532, 0.588, 16.624], [8.63, 2.082, 13.548], [8.842, 8.19, 14.938], [8.74, 5.872, 12.259]]}, "run_times": ["melt and quench of 2 cells with the learned potential PET-MAD, 64 runs (174 atoms): 2,897 to 6,172 s each on 4 vCPUs (AMD EPYC, Intel Xeon).", "r²SCAN relaxation, 128 runs (174 atoms): 492 to 6,508 s each on 16 vCPUs (AMD EPYC, Intel Xeon).", "HSE06 single point, 3 runs (174 atoms): 1,021 to 1,399 s each on 16 vCPUs (Intel Xeon)."]}